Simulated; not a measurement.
{"material": "amorphous Hf₀.₉La₀.₁O₁.₉₅ on GaAs", "family": "amorphous insulators on silicon, germanium and other cubic channels", "design": {"channel": "GaAs", "host": "Hf", "guest": "La", "share": 0.1, "nitrogen": 0}, "what": "band alignment of amorphous Hf₀.₉La₀.₁O₁.₉₅ and GaAs(001), as the mean of 10 stacks", "method": "A stack is periodic, with two abrupt interfaces on GaAs(001), and has no native oxide, interlayer, hydrogen or fixed charge. Both of the channel's faces end in Ga. The insulator has just enough extra anions to take the electrons of the faces' cut bonds. The insulator was melted and quenched between the faces by the learned potential PET-MAD, with every mass set to 25 u, under restraints that keep the channel whole, its back bonds free of anions, the anions apart and the film unpolarised. Then r²SCAN relaxed it for up to about eight steps at one k-point, with the channel's inner planes held, and lined up the two sides by the potentials at their atoms. The insulator's edges are medians over 6 cells of the glass alone, which PET-MAD quenched and r²SCAN relaxed. They are from PBE0 with 1/ε∞ of exact exchange, in one snapshot of PET-MAD's zero-point and 300 K vibrations. The channel's edges are HSE06's at r²SCAN's lattice, with the valence edge raised as spin–orbit coupling raises r²SCAN's. The code is our DFT code, but for the channel's lattice and spin–orbit shift and the glass's ε∞, which are VASP's. The optical permittivity is from r²SCAN in VASP.", "check_against_measurements": {"summary": "This method failed its check, against internal photoemission from one group on 12 channels and photoemission from seven groups on silicon. Between channels, a change in the insulator's conduction edge over the channel's valence edge was 0.68 eV off (root mean square), where 0.5 was allowed and predicting no change gives 0.70. A change of insulator was 0.69 eV off for electrons, against 0.64, and 0.87 for holes, against 0.92. Without silica, both were about twice as far off as predicting no change. Against internal photoemission, the conduction edges of insulators other than silica lay 0.5 eV too low on silicon, on average, and 0.5 eV too high on germanium. Barriers for holes were 0.7 eV too high on average, and Al₂O₃'s and HfO₂'s on silicon 0.9 to 2.3 eV too high. Nine of the alloy channels weren't compared, SiGe among them. The channel's gap, which the barrier for electrons subtracts, is unchecked, as are the density, the permittivity and the bonds.", "properties": {}}, "caveats": ["The potential feels no long-range field, and it sets where the ions near the interface end up, and so the interface's dipole. Melting eight pairs again in r²SCAN moved their mean barriers by up to 0.7 eV, and the standard errors leave that out.", "A stack has a gap if r²SCAN gives it over 0.3 eV at its one k-point. The others are averaged in, and the mean is unsound if they are the majority.", "By our own rule, a cell is partly crystallised if its cations' strongest Bragg peak is over half a perfect crystal's. Glassy ones have 0.15 to 0.4 of it, and some lie between.", "The hybrid's gaps of these glasses can miss those of real films by about 2 eV either way. Silica's is 9.9 eV against a measured 8.9 (Afanas'ev and Stesmans, 2000)."], "percent_of_stacks_with_a_gap": 100.0, "channel_gap_ev": 1.231, "values": {"electron_barrier_ev": 1.984, "hole_barrier_ev": 2.861, "insulator_gap_ev": 6.077, "density_g_cm3": 8.592, "optical_permittivity": 4.111}, "standard_errors_of_sampling": {"electron_barrier_ev": 0.083, "hole_barrier_ev": 0.07, "insulator_gap_ev": 0.053, "density_g_cm3": 0.15, "optical_permittivity": 0.062}, "standard_deviation_between_stacks_ev": 0.19, "with_the_glass_edges_from": {"r2scan": {"electron_barrier_ev": 1.454, "hole_barrier_ev": 1.945}, "hse06": {"electron_barrier_ev": 1.859, "hole_barrier_ev": 2.641}, "dielectric_dependent_pbe0_at_rest": {"electron_barrier_ev": 2.191, "hole_barrier_ev": 3.003}}, "partly_crystallised_but_counted_with_the_rest": {"stacks": "0 of 10", "cells_of_the_glass": "0 of 6"}, "definitions": "The barrier for holes is the channel's valence edge less the insulator's, and that for electrons is the insulator's conduction edge less the channel's. By our own rule, the glass's valence edge passes over one filled level for every 20 anions, which in oxides usually puts it 0.2 to 0.7 eV under the highest, and with nitrogen can put it further. Its conduction edge passes over up to as many empty levels that are spread over fewer than ten atoms.", "run_times": ["r²SCAN and HSE06 on the channel's crystal in our DFT code (8 atoms): 46 s on 16 vCPUs (Intel Xeon).", "melt, quench and vibrations of the glass with PET-MAD, 6 runs (106 atoms): 1,339 to 1,938 s each on 4 vCPUs (AMD EPYC).", "r²SCAN relaxation of the glass in our DFT code, 6 runs (106 atoms): 173 to 441 s each on 16 vCPUs (AMD EPYC, Intel Xeon).", "levels of the glass in our DFT code, once with HSE06 and twice with dielectric-dependent PBE0, 6 runs (106 atoms): 516 to 2,639 s each on 16 vCPUs (AMD EPYC, Intel Xeon).", "melt and quench of the insulator on the channel with PET-MAD, 10 runs (224 atoms): 978 to 1,154 s each on 16 vCPUs (AMD EPYC, Intel Xeon).", "r²SCAN relaxation of the stack in our DFT code, 10 runs (224 atoms): 276 to 639 s each on 16 vCPUs (AMD EPYC, Intel Xeon)."]}